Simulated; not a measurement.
{"formula": "Cs2CeBr2Cl4", "space_group": "I4/mmm", "property": "electric field gradients and quadrupole couplings", "method": {"name": "r²SCAN+rVV10", "program": "dft", "known_error": "In our tests on 74 crystals, 83 quadrupole couplings of various elements lay typically 10% from the measured ones, and within 25% four times in five, though small ones can be far off."}, "notes": ["The gradients are for atoms at rest. Vzz is the tensor's principal value of largest size. A coupling is the size of eQVzz/h, for the isotope's tabulated quadrupole moment Q (Stone, IAEA, INDC(NDS)-0833, 2021).", "Spin–orbit coupling is left out, which can move the gradients at and beside Ce. In our tests it moved some heavy elements' by next to nothing, and Bi's in Bi₂Se₃ by over half.", "The remaining notes are on the crystal's structure and ground state.", "The gap of a halide in r²SCAN+rVV10 is typically 25 to 35% too narrow, by our tests."], "values": {"sites": {"Cs": {"Vzz_1e21_V_per_m2": 0.88, "asymmetry": 0.0, "isotope": "133Cs", "quadrupole_coupling_size_MHz": 0.073, "highest_NQR_line_MHz": 0.016}, "Ce": {"Vzz_1e21_V_per_m2": 4.43, "asymmetry": 0.0}, "Br": {"Vzz_1e21_V_per_m2": 5.74, "asymmetry": 0.0, "isotope": "79Br", "quadrupole_coupling_size_MHz": 42.9, "highest_NQR_line_MHz": 21.4}, "Cl": {"Vzz_1e21_V_per_m2": 1.91, "asymmetry": 0.01, "Vzz_axis": "at right angles to c (towards a neighbouring Ce)", "isotope": "35Cl", "quadrupole_coupling_size_MHz": 3.77, "highest_NQR_line_MHz": 1.89}}}, "structure": {"cell": {"a": 7.586, "c": 10.575}, "sites": [["Cs", "4d", 0, 0.5, 0.25], ["Ce", "2a", 0, 0, 0], ["Br", "4e", 0, 0, 0.2622], ["Cl", "8h", 0.244, 0.244, 0]], "relaxed_in": "r²SCAN+rVV10", "starting_structure": "a calculated one from the Alexandria database"}, "ground_state": {"method": "r²SCAN+rVV10", "program": "dft", "energy_above_hull_meV_per_atom": 7, "magnetic_order": "none"}, "notes_on_the_results": {"notes": ["Among the atoms of Cl, Vzz lies along 2 different directions.", "By Löwdin's projections, Cl's p orbital along the axis of Vzz holds 1.73 electrons, and the two across it 1.81 each on average. These counts move charge from anions to cations, so they compare only between sites with like neighbours, and to about 0.03 electron. In our tests an imbalance of under 0.2 electron followed the gradient poorly."]}, "run_times": {"this_property": ["r²SCAN+rVV10 single point with electric field gradients (9 atoms, 5×5×5 k-mesh): 59 s on 4 vCPUs (Intel Xeon).", "r²SCAN+rVV10 single point (9 atoms, 5×5×5 k-mesh): 64 s on 4 vCPUs (Intel Xeon).", "Together these used 8.2 vCPU-minutes."]}}